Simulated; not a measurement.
{"formula": "Ni2CuB", "space_group": "C2/m", "property": "relaxed structure and formation energy", "method": {"name": "r²SCAN", "program": "dft", "known_error": "On alloys and other crystals with few anions or none in our tests, it missed measured formation enthalpies by 0.05 eV per atom and volumes by 1.5% on average. Its competing phases and elements may have used any of our builds. Put on one zero, their energies agreed within 0.13 meV per atom in nine of ten, but about one magnetic run in fifty ended in another state."}, "notes": ["A learned potential took the relaxation's first steps, and DFT finished it. No distortion of lower symmetry was looked for, except any that an order of spins or orbitals brings, so the crystal may be unstable against one.", "The hull is built from a list of measured and predicted phases of these elements, in the same method. Most of those were relaxed by a learned potential and then loosely by DFT, which in a few left the potential's cell as it was.", "In our tests the cohesive energies of 22 transition metals missed by 0.4 eV per atom on average, and a compound carries its elements' errors in proportion.", "The states at the Fermi level are averaged over about 0.1 eV.", "A label such as Ni1 counts that element's sites, in the structure's order.", "The formation energy is relative to ferromagnetic fcc Ni, fcc Cu and α-rhombohedral B.", "Our list of phases has no other structure of this formula, so none was compared."], "structure": {"cell": {"a": 9.45, "b": 2.759, "c": 5.842, "beta": 93.6}, "sites": [["Ni", "4i", 0.0393, 0, 0.2991], ["Ni", "4i", 0.2314, 0, 0.666], ["Cu", "4i", 0.3682, 0, 0.0327], ["B", "4i", 0.4061, 0, 0.4447]], "relaxed_in": "r²SCAN", "before_relaxation": {"source": "a calculated one from the Alexandria database", "space_group": "C2/m", "cell": {"a": 9.538, "b": 2.781, "c": 5.933, "beta": 93.44}, "sites": [["Ni", "4i", 0.0389, 0, 0.2994], ["Ni", "4i", 0.2313, 0, 0.6654], ["Cu", "4i", 0.3679, 0, 0.0324], ["B", "4i", 0.4066, 0, 0.4467]]}}, "values": {"formation_energy_eV_per_atom": -0.173, "energy_above_hull_meV_per_atom": 43, "cohesive_energy_eV_per_atom": 5.02, "band_gap_eV": 0.0, "states_at_fermi_level_per_eV_per_atom": 0.4, "unenhanced_sommerfeld_coefficient_mJ_per_K2_per_mol_of_atoms": 0.93, "density_g_per_cm3": 8.38, "volume_Å3_per_atom": 9.5, "magnetic_order": "none", "dimensions_of_bonding": 3, "is_polar": false, "nearest_neighbours_Å": {"B–B": 1.85, "Ni–B": 1.98, "Cu–B": 2.41}, "neighbours": {"Ni1": "4 B at 2.08 Å, 7 Ni at 2.51 to 2.76 Å and 4 Cu (2 at 2.57 and 2 at 2.58 Å)", "Ni2": "3 B (2 at 1.98 and 1 at 2.16 Å), 8 Ni at 2.42 to 2.76 Å and 3 Cu (1 at 2.43 and 2 at 2.47 Å)", "Cu": "1 B at 2.41 Å, 7 Ni at 2.43 to 2.58 Å and 5 Cu (1 at 2.54, 2 at 2.63 and 2 at 2.76 Å)", "B": "1 B at 1.85 Å, 7 Ni (2 at 1.98, 4 at 2.08 and 1 at 2.16 Å) and 1 Cu at 2.41 Å"}, "lowest_mixture_of_other_formulas": [{"formula": "Ni2B", "space_group": "I4/mcm", "share_of_atoms": 0.75, "formation_energy_eV_per_atom": -0.288, "structure_is_from": "the Materials Project"}, {"formula": "Cu", "share_of_atoms": 0.25}], "energy_above_that_mixture_meV_per_atom": 43}, "notes_on_the_results": {"notes": ["The relaxed crystal is itself among the listed phases, one from Alexandria.", "No lower state came from starting with parallel spins."]}, "run_times": {"relaxation_and_ground_state": ["The learned potential PET-OMat, first guess at the structure, which DFT may not use (8 atoms): 8 s on 4 vCPUs (AMD EPYC).", "r²SCAN single point, 4 runs (8 atoms): from 10 s (120 k-points, spin-polarised) to 19 s (432 k-points, spin-polarised, light settings) on 4 vCPUs (AMD EPYC), summing to 56 s.", "r²SCAN single point (8 atoms, 1,152 k-points): 11 s on 16 vCPUs (AMD EPYC).", "r²SCAN relaxation (8 atoms, 540 k-points, 7 steps): 10 s on 16 vCPUs (AMD EPYC).", "r²SCAN single point with band energies (8 atoms, 600 k-points, bands at 798 k-points): 9 s on 16 vCPUs (AMD EPYC).", "Together these used 12 vCPU-minutes."]}}